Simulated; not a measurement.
{"formula": "Ag2Ti4O9", "space_group": "C2/m", "property": "pair of antisites", "of": {"defect": "Ag and Ti on each other's sites", "ends_as": "another defect, in which an exchanged atom lies far from the site that it was given", "charge": 0}, "method": {"name": "r²SCAN supercell, relaxed in a fixed cell", "program": "dft", "known_error": "It wasn't checked against measurement; in our tests larger cells changed it by up to 0.52 eV, and may change it by more where the two atoms aren't neighbours or leave their sites."}, "notes": ["Two nearby atoms of unlike elements, from among Ag and Ti, were exchanged in a supercell of 90 atoms that repeats every 10.4 Å, and all atoms were relaxed in the fixed cell.", "Only the neutral defect was calculated, though in a crystal with a gap a charged one may cost less.", "An element's sites are numbered in the order in which the structure lists them.", "The remaining notes are on the crystal's structure and ground state.", "r²SCAN puts Cu's and Ag's filled d levels too high, so such a compound's gap is typically 0.8 to 1.5 eV too narrow, and can close."], "caution": "Some of these results are doubtful; see the notes after them.", "values": {"energy_to_exchange_two_nearby_atoms_eV": 1.41}, "structure": {"cell": {"a": 17.558, "b": 3.721, "c": 12.132, "beta": 110.05}, "sites": [["Ag", "4i", 0.0187, 0, 0.38], ["Ag", "4i", 0.0599, 0, 0.1582], ["Ti", "4i", 0.2564, 0, 0.8363], ["Ti", "4i", 0.3017, 0, 0.6085], ["Ti", "4i", 0.3454, 0, 0.3818], ["Ti", "4i", 0.3854, 0, 0.1441], ["O", "4i", 0.144, 0, 0.8439], ["O", "4i", 0.1873, 0, 0.6333], ["O", "4i", 0.229, 0, 0.421], ["O", "4i", 0.2708, 0, 0.2058], ["O", "4i", 0.3189, 0, 0.9815], ["O", "4i", 0.3437, 0, 0.7662], ["O", "4i", 0.3881, 0, 0.5505], ["O", "4i", 0.4306, 0, 0.3348], ["O", "4i", 0.4813, 0, 0.136]], "relaxed_in": "r²SCAN", "starting_structure": "a calculated one from the Materials Cloud three-dimensional crystals database, as copied in the data set Massive Atomic Diversity"}, "ground_state": {"method": "r²SCAN", "program": "dft", "energy_above_hull_meV_per_atom": 20, "magnetic_order": "none"}, "notes_on_the_results": {"notes": ["The cheapest pair is Ag2–Ti4 (3.54 Å), whose exchange takes 1.41 eV.", "The exchanged Ti ends 1.7 Å and the exchanged Ag ends 1.1 Å from the site that it was given, so the energy is that of what the swap turns into, and not of a plain pair of antisites. The distances that shorten by 0.4 Å or more, to under 3.6 Å, are 1 O–Ti from 2.28 to 1.67 Å, 1 O–Ti from 3.87 to 2.03 Å, 1 O–Ti from 2.47 to 2.04 Å, 1 O–Ti from 3.65 to 2.12 Å, 1 Ti–Ti from 4.50 to 3.07 Å, 1 Ag–Ag from 3.54 to 2.83 Å and 12 more, which may include new bonds. In all, 1 Ti, 1 Ag and 1 O move by 1.1 to 2.1 Å.", "The crystal's gap in r²SCAN is 1.96 eV, and the swap leaves no level deep in it, and no free electrons or holes.", "A learned potential (PET-OMat) gave DFT its first guesses, and found no other low minimum by pushing the atoms around this pair, leaving aside any in which it goes back. Also relaxed: Ag2–Ti1 (3.70 Å), 0.86 eV higher. Further pairs were relaxed only with that potential, which puts Ag1–Ti3 (3.57 Å), Ag1–Ti2 (3.62 Å), Ag2–Ti2 (3.56 Å) and 3 more higher, though it can misrank them."]}, "run_times": {"this_property": ["The learned potential PET-OMat, relaxations of a supercell with an antisite pair (90 atoms, 8 defect positions): 2.8 min on 16 vCPUs (AMD EPYC).", "r²SCAN relaxation in a fixed cell, 4 runs (90 atoms, 9 k-points): from 46 s (7 steps) to 90 s (8 steps) on 16 vCPUs, summing to 4.8 min.", "r²SCAN single point, 8 runs: from 13 s (30 atoms, 54 k-points) to 1.9 min (90 atoms, 18 k-points) on 16 vCPUs, summing to 8.8 min.", "r²SCAN single point (30 atoms, 27 k-points): 45 s on 4 vCPUs (Intel Xeon).", "Together these used 4.4 vCPU-hours.", "Its runs, timed or not, include those on the perfect crystal."]}}